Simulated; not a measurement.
{"formula": "PtIn2", "space_group": "Fm-3m", "property": "surface energy and work function", "of": {"face": "(1 1 0)", "termination": "half a plane of PtIn2, with PtIn2 at 2.27 Å beneath it as cut"}, "method": {"name": "r²SCAN on a slab", "program": "dft", "known_error": "In our r²SCAN tests, work functions were 0.2 eV too low on average and up to 0.7 (37 faces of 16 crystals), and five elements' mean surface energies within 21% of measurement; compounds' are untested."}, "notes": ["The surface stress is rough: in our test on one face of a metal, it went from 0.8 to 1.9 N/m with the mesh and the thickness.", "The cut leaves half of one plane on each side, and a face that ends in a whole plane can have very different values.", "The cut breaks 17.2 In–In (3.20 Å) and 13.8 Pt–In (2.77 Å) bonds per nm², for the two new faces together.", "The slab is bare and stoichiometric. A learned potential (PET-OMat) chose its cut and starting positions, from which r²SCAN relaxed it. A reconstruction may have been missed, and no other thickness was tried.", "The values leave out spin–orbit coupling."], "structure": {"cell": {"a": 6.404}, "sites": [["Pt", "4a", 0, 0, 0], ["In", "8c", 0.25, 0.25, 0.25]], "relaxed_in": "r²SCAN", "starting_structure": "a measured one from the Crystallography Open Database", "slab": {"atoms": 42, "thickness_A": 15.8, "surface_cell": {"a": 4.53, "b": 12.81, "gamma": 90.0}}}, "values": {"surface_energy_J_per_m2": 1.01, "work_function_eV": 4.27, "tensile_surface_stress_averaged_over_directions_N_per_m": 1.0, "outer_atoms_move_out_from_slab_middle_A": {"Pt": -0.2, "In": -0.07}}, "ground_state": {"method": "r²SCAN", "program": "dft", "energy_above_hull_meV_per_atom": 0, "magnetic_order": "none"}, "notes_on_the_results": {"notes": ["Another cut of this face gives 0.97 J/m²."]}, "run_times": {"this_property": ["The learned potential PET-OMat, screening and relaxations of candidate slabs, 3 runs (at most 112 atoms): from 28 s (1 face) to 72 s (8 faces) on 16 vCPUs (Intel Xeon), summing to 2.2 min.", "r²SCAN relaxation in a fixed cell, 6 runs (cell with vacuum): from 26 s (12 atoms, 64 k-points, 3 steps) to 5.1 min (42 atoms, 24 k-points, 4 steps) on 16 vCPUs, summing to 17 min.", "r²SCAN single point, 5 runs: from 23 s (12 atoms, 144 k-points, cell with vacuum) to 71 s (6 atoms, 1,701 k-points) on 4 vCPUs, summing to 3.8 min.", "r²SCAN single point, 6 runs: from 27 s (15 atoms, 144 k-points, cell with vacuum) to 3.8 min (42 atoms, 60 k-points, cell with vacuum) on 16 vCPUs, summing to 9.0 min.", "Together these used 7.8 vCPU-hours.", "These runs were for 6 cuts of its faces together."]}}